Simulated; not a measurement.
{"formula": "MoFe2P12", "space_group": "Pbcn", "property": "point defect", "of": {"defect": "P vacancy", "site": ["P", "8d", 0.1686, 0.016, 0.8044]}, "method": {"name": "HSE06 supercell at one k-point, with the atoms held where r²SCAN left them after a search in PBEsol, and corrected for its size, with a higher spin's energy counted from its closed shell's by a second code", "program": "VASP 6.6.1, with our DFT code for the band gap and the permittivities, our DFT code for the energy of a higher spin against its closed shell, and pydefect 0.10.1 for the correction", "known_error": "This sort of defect wasn't checked systematically, but donors' levels deeper than 0.1 eV were 0.3 eV from measured ones on average, and anion vacancies' 0.5 eV. None of those checks against measurement had a state whose energy was counted from its closed shell's by a second code, as one is here."}, "notes": ["HSE06 may make the gap of a non-magnetic compound of Fe far too wide, as it does pyrite's by over 1 eV, so levels may lie nearer one edge or both than is given.", "The remaining notes are on the crystal's structure and ground state.", "r²SCAN puts the magnetic metals Cr, Fe and Co too low in energy beside many of their compounds, so one that has been made can seem unstable, most of all where that element is among its competing phases."], "caution": "Some of these results are doubtful; see the notes after them.", "structure": {"cell": {"a": 13.734, "b": 5.676, "c": 11.102}, "sites": [["Mo", "4c", 0, 0.1001, 0.25], ["Fe", "8d", 0.1505, 0.3961, 0.5417], ["P", "8d", 0.0081, 0.2461, 0.6012], ["P", "8d", 0.0872, 0.4381, 0.3559], ["P", "8d", 0.0917, 0.235, 0.0609], ["P", "8d", 0.1686, 0.016, 0.8044], ["P", "8d", 0.1893, 0.3807, 0.7295], ["P", "8d", 0.2025, 0.0315, 0.5002]], "relaxed_in": "r²SCAN", "starting_structure": "a measured one from the Crystallography Open Database"}, "values": {"host_band_gap_eV": 0.64, "stable_charges": [0, -1], "further_charges_may_be_stable": true, "transition_levels": [{"charges": "0/-1", "above_valence_band_eV": 0.43, "below_conduction_band_eV": 0.21}]}, "ground_state": {"method": "r²SCAN", "program": "our DFT code", "energy_above_hull_meV_per_atom": 3, "magnetic_order": "none"}, "notes_on_the_results": {"notes": ["Charges from +3 to −3 were calculated, in a supercell of 120 atoms whose images lie 11.4 Å apart. There, at one mean-value k-point, away from Γ, VASP relaxed 21 defect structures with PBEsol, and then, with r²SCAN, the best at each charge that the defect held. A relaxation stops, often at its first step in the second functional, once it is predicted to gain under 4 meV more in the first or 8 meV in the second, and that gain is counted. One that runs out of steps may have up to 50 meV left. The size correction (after Kumagai and Oba) uses a static permittivity of 23 to 24 by axis, from our DFT code's perturbation theory with r²SCAN. That functional gives this crystal a direct gap of only 0.53 eV, so the permittivity is a rough one, from a coarse k-mesh that avoids the points of high symmetry. Of three sites it is on the one that is lowest at a charge of +1, by 0.03 and 0.50 eV in PBEsol. Its other charges were started only there, and on another site its levels may differ. Of the six sites that P has, only three were calculated.", "VASP then ran HSE06 on four of the defect's structures and on the perfect cell, with the atoms held. Those are the states that were stable in r²SCAN or might become so, and the hybrid hasn't tested any other charge. The valence-band top is the perfect cell's highest level, moved by r²SCAN's step from its k-point to the true top, and the gap of 0.6 eV is HSE06's by our DFT code.", "A charge of +1 isn't counted, since its last carriers may belong to the host, and stay near the defect only in so small a cell. But it may be a real state of the defect.", "As the Fermi level rises through the gap, the defect's charge seems to go from +1 to 0, then −1. (+1/0) isn't settled, and came out 0.35 eV above the valence-band top and 0.29 eV below the conduction-band bottom. (0/−1) lies 0.43 eV above the valence-band top and 0.21 eV below the conduction-band bottom.", "At a charge of +1, with two unpaired electrons and 58% of the atoms' spin on one Mo and two Fe, its 3 nearest P (at first 2.25 Å away) move by up to 0.2 Å outwards and 0.1 Å inwards, and its nearest Mo (at first 2.48 Å away) moves about 0.15 Å outwards. At a charge of 0, with one unpaired electron and 56% of the atoms' spin on two Fe and two P, its 3 nearest P (at first 2.25 Å away) move by up to 0.2 Å outwards and 0.1 Å inwards, and its nearest Mo (at first 2.48 Å away) moves about 0.05 Å outwards. At a charge of −1, with two unpaired electrons and 54% of the atoms' spin on one Mo and three Fe, its 3 nearest P (at first 2.25 Å away) move by up to 0.2 Å outwards and 0.1 Å inwards, and its nearest Mo (at first 2.48 Å away) moves about 0.1 Å outwards.", "Where a closed shell's last filled and first empty orbitals lay close in energy and were at least partly localised, our DFT code relaxed it in r²SCAN both without spin and as a triplet. For the charge of +1, where they lay 0.16 eV apart, the triplet was then relaxed in VASP too, and there it lies 0.05 eV lower than the closed shell, and so takes its place. So the spin at +1 is unsure in r²SCAN. The same test on that triplet gave a quintet, which puts a hole into the valence band, and so isn't counted as a state of the defect; its total energy is 0.08 eV higher than the triplet's. With the true, wider gap the defect might hold such a quintet, so the spin at +1 is unsure in r²SCAN. For the charge of −1, where they lay 0.20 eV apart, the triplet was then relaxed in VASP too, and there it lies 0.07 eV lower than the closed shell, and so takes its place. So the spin at −1 is unsure in r²SCAN. Our DFT code then ran HSE06 on both spins, each held at its own structure in r²SCAN. The higher spin's energy is VASP's for the closed shell plus our DFT code's difference, and its atoms' spins are our DFT code's, by Hirshfeld's partition. In HSE06 the triplet at +1 is 0.26 eV lower than the closed shell, and takes its place. In HSE06 the quintet at +1 is 0.01 eV lower than the closed shell. At the triplet's structure instead, the quintet lies 0.05 eV higher than the closed shell. In HSE06 the triplet at −1 is 0.10 eV lower than the closed shell, and takes its place. That is too near for HSE06 to settle the spin. No state with opposed spins and no net moment was sought.", "Each charge's spin was chosen at a k-point that splits degenerate levels, and in PBEsol unless another came close there or a triplet was run as above, so a higher one may be the true one.", "The remaining notes are on the crystal's structure and ground state.", "In r²SCAN, a gap as narrow as this crystal's is often half the real one, or less."]}, "run_times": {"this_property": ["Our DFT code, r²SCAN single point (60 atoms, 12 k-points): 29 s on 4 vCPUs (AMD EPYC).", "Our DFT code, HSE06 single point with band energies (60 atoms, 8 k-points, bands at 2 k-points): 6.2 min on 32 vCPUs (AMD EPYC).", "Our DFT code, r²SCAN single point with band energies (60 atoms, 45 k-points, bands at 4 k-points): 18 s on 16 vCPUs (AMD EPYC).", "Our DFT code, r²SCAN DFPT permittivity and Born charges with their ground state (60 atoms, 12 k-points): 30 min on 16 vCPUs (AMD EPYC).", "Our DFT code, r²SCAN DFPT Γ-point phonons with their ground state (60 atoms, 12 k-points): 11 h on 16 vCPUs (AMD EPYC).", "pydefect, finite-size charge corrections, 36 runs: 2 to 4 s each on 4 vCPUs, summing to 83 s.", "Our DFT code, r²SCAN relaxation of a supercell's atoms, to compare its spins, 5 runs (119 atoms, 1 k-point): from 1.7 min (3 steps) to 16 min (spin-polarised, 5 steps) on 4 vCPUs (Intel Xeon), summing to 40 min.", "Our DFT code, r²SCAN relaxation of a supercell's atoms, to compare its spins, 3 runs (119 atoms, 1 k-point, spin-polarised, 5 steps): 2.5 to 4.0 min each on 16 vCPUs (Intel Xeon), summing to 9.4 min.", "Our DFT code, HSE06 single point of a supercell, to compare its spins, 6 runs (119 atoms, 1 k-point): from 4.2 min to 22 min (spin-polarised) on 4 vCPUs (Intel Xeon), summing to 87 min.", "Its runs, timed or not, include those on the perfect crystal, and the semilocal search for the defect's structures."]}}